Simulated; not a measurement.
{"formula": "TaNb3W2Mo6", "space_group": "Immm", "property": "relaxed structure and formation energy", "method": {"name": "r²SCAN", "program": "dft", "known_error": "On alloys and other crystals with few anions or none in our tests, it missed measured formation enthalpies by 0.05 eV per atom and volumes by 1.5% on average. Its competing phases and elements may have used any of our builds. Put on one zero, their energies agreed within 0.13 meV per atom in nine of ten, but about one magnetic run in fifty ended in another state."}, "notes": ["A learned potential took the relaxation's first steps, and DFT finished it. No distortion of lower symmetry was looked for, except any that an order of spins or orbitals brings, so the crystal may be unstable against one.", "The values with spin–orbit coupling rest on a further run, with no atom moved. All the others leave it out.", "The hull is built from a list of measured and predicted phases of these elements, in the same method. Most of those were relaxed by a learned potential and then loosely by DFT, which in a few left the potential's cell as it was.", "In our tests the cohesive energies of 22 transition metals missed by 0.4 eV per atom on average, and a compound carries its elements' errors in proportion.", "The states at the Fermi level are averaged over about 0.1 eV.", "A label such as Nb1 counts that element's sites, in the structure's order.", "The formation energy is relative to bcc Ta, bcc Nb, bcc W and bcc Mo.", "Our list of phases has no other structure of this formula, so none was compared."], "structure": {"cell": {"a": 4.552, "b": 8.986, "c": 9.601}, "sites": [["Ta", "2a", 0, 0, 0], ["Nb", "2d", 0.5, 0, 0.5], ["Nb", "4j", 0.5, 0, 0.1693], ["W", "4i", 0, 0, 0.3333], ["Mo", "4h", 0, 0.2472, 0.5], ["Mo", "8l", 0, 0.2493, 0.1676]], "relaxed_in": "r²SCAN", "before_relaxation": {"source": "a calculated one from the Alexandria database", "space_group": "Immm", "cell": {"a": 4.565, "b": 9.038, "c": 9.645}, "sites": [["Ta", "2a", 0, 0, 0], ["Nb", "2d", 0.5, 0, 0.5], ["Nb", "4j", 0.5, 0, 0.1692], ["W", "4i", 0, 0, 0.3333], ["Mo", "4h", 0, 0.2471, 0.5], ["Mo", "8l", 0, 0.2492, 0.1676]]}}, "values": {"formation_energy_eV_per_atom": -0.08, "energy_above_hull_meV_per_atom": 51, "cohesive_energy_eV_per_atom": 6.49, "band_gap_eV": 0.0, "states_at_fermi_level_per_eV_per_atom": 0.45, "unenhanced_sommerfeld_coefficient_mJ_per_K2_per_mol_of_atoms": 1.07, "density_g_per_cm3": 11.86, "volume_Å3_per_atom": 16.36, "magnetic_order": "none", "formation_energy_with_spin_orbit_eV_per_atom": -0.076, "band_gap_with_spin_orbit_eV": 0.0, "states_at_fermi_level_with_spin_orbit_per_eV_per_atom": 0.45, "dimensions_of_bonding": 3, "is_polar": false, "nearest_neighbours_Å": {"Nb–Mo": 2.74, "W–Mo": 2.74, "Ta–Mo": 2.76}, "neighbours": {"Ta": "8 Mo (4 at 2.76 and 4 at 3.22 Å), 4 Nb at 2.80 Å and 2 W at 3.20 Å", "Nb1": "8 Mo (4 at 2.77 and 4 at 3.18 Å), 4 W at 2.78 Å and 2 Nb at 3.17 Å", "Nb2": "8 Mo (2 at 2.74, 2 at 2.79 and 4 at 3.19 Å), 2 W at 2.77 Å, 2 Ta at 2.80 Å and 2 Nb at 3.17 and 3.25 Å", "W": "8 Mo (2 at 2.74, 2 at 2.75 and 4 at 3.20 Å), 4 Nb (2 at 2.77 and 2 at 2.78 Å), 1 Ta at 3.20 Å and 1 W at 3.20 Å", "Mo1": "2 W at 2.74 Å, 6 Mo (4 at 2.79 and 2 at 3.19 Å), 4 Nb (2 at 2.79 and 2 at 3.18 Å) and 2 Ta at 3.22 Å", "Mo2": "4 Nb (1 at 2.74, 1 at 2.77 and 2 at 3.19 Å), 3 W (1 at 2.75 and 2 at 3.20 Å), 1 Ta at 2.76 Å and 6 Mo (4 at 2.77 to 2.79 and 2 at 3.19 to 3.22 Å)"}, "lowest_mixture_of_other_formulas": [{"formula": "NbWMo2", "space_group": "Fm-3m", "share_of_atoms": 0.444, "formation_energy_eV_per_atom": -0.107, "structure_is_from": "OQMD"}, {"formula": "Nb3W2Mo3", "space_group": "Immm", "share_of_atoms": 0.222, "formation_energy_eV_per_atom": -0.117, "structure_is_by_analogy": true}, {"formula": "Ta2Mo3", "space_group": "I4/mmm", "share_of_atoms": 0.208, "formation_energy_eV_per_atom": -0.199, "structure_is_from": "Alexandria"}, {"formula": "Nb4Mo5", "space_group": "P-3m1", "share_of_atoms": 0.125, "formation_energy_eV_per_atom": -0.133, "structure_is_by_analogy": true}], "energy_above_that_mixture_meV_per_atom": 51}, "notes_on_the_results": {"notes": ["No lower state came from starting with parallel spins."]}, "run_times": {"relaxation_and_ground_state": ["The learned potential PET-MAD, first guess at the structure, which DFT may not use (12 atoms): 16 s on 4 vCPUs (AMD EPYC).", "r²SCAN single point, 4 runs (12 atoms): from 13 s (45 k-points, spin-polarised) to 23 s (160 k-points, spin-polarised, light settings) on 4 vCPUs (AMD EPYC), summing to 71 s.", "r²SCAN single point (12 atoms, 540 k-points): 8 s on 16 vCPUs (AMD EPYC).", "r²SCAN relaxation, 2 runs (12 atoms, 6 steps): 14 s (192 k-points) and 24 s (540 k-points) on 16 vCPUs (AMD EPYC).", "r²SCAN single point with band energies (12 atoms, 288 k-points, bands at 192 k-points): 14 s on 16 vCPUs (AMD EPYC).", "r²SCAN single point with density of states (12 atoms, 135 k-points, 1,080-point k-mesh for the density of states): 13 s on 16 vCPUs (AMD EPYC).", "r²SCAN+SOC single point with density of states (12 atoms, 135 k-points, 1,080-point k-mesh for the density of states): 39 s on 16 vCPUs (AMD EPYC).", "Together these used 36 vCPU-minutes."]}}